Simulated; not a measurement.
{"formula": "LiCu3TiS4", "space_group": "P-43m", "property": "Bader charges", "method": {"name": "r²SCAN, with Bader's analysis of the density", "program": "our DFT code", "known_error": "In our tests on over 100 crystals, our DFT code's and VASP's mean charges of an element differed by 0.01 e in the median, and by about 0.3 e at most, in perchlorates, where our DFT code's match a calculation with all the electrons."}, "notes": ["A Bader charge is not an oxidation state: in a salt it's usually smaller, and in an alloy it also counts how the atoms share the space.", "Our own script averages the atoms' charges, and gives any maximum of the density on a bond between two like atoms of a non-metal or metalloid to those atoms.", "The remaining notes are on the crystal's structure and ground state.", "r²SCAN puts Cu's and Ag's filled d levels too high, so such a compound's gap is typically 0.6 to 1.1 eV too narrow, and can close."], "structure": {"cell": {"a": 5.475}, "sites": [["Li", "1a", 0, 0, 0], ["Cu", "3c", 0, 0.5, 0.5], ["Ti", "1b", 0.5, 0.5, 0.5], ["S", "4e", 0.2603, 0.2603, 0.2603]], "relaxed_in": "r²SCAN", "starting_structure": "a calculated one, made by putting other elements into a structure from the Materials Project or the Crystallography Open Database and relaxing it with the learned potential PET-OMat"}, "values": {"mean_charges_e": {"Li": 0.9, "Cu": 0.48, "Ti": 1.66, "S": -1.0}, "mean_basin_volumes_Å3": {"Li": 3.9, "Cu": 14.2, "Ti": 9.2, "S": 27.1}}, "ground_state": {"method": "r²SCAN", "program": "our DFT code", "energy_above_hull_meV_per_atom": 0, "magnetic_order": "none"}, "run_times": {"this_property": ["Our DFT code, r²SCAN single point with Bader charges (9 atoms, 256 k-points): 9 s on 4 vCPUs (AMD EPYC)."]}}